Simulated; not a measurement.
{"formula": "Ce3CmV4O16", "space_group": "C222", "property": "Bader charges", "method": {"name": "r²SCAN+U (U = 1 eV on Ce and 1 eV on V), with Bader's analysis of the density", "program": "our DFT code", "known_error": "In our tests on over 100 crystals, our DFT code's and VASP's mean charges of an element differed by 0.01 e in the median, and by about 0.3 e at most, in perchlorates, where our DFT code's match a calculation with all the electrons."}, "notes": ["A Bader charge is not an oxidation state: in a salt it's usually smaller, and in an alloy it also counts how the atoms share the space.", "Our own script averages the atoms' charges, and gives any maximum of the density on a bond between two like atoms of a non-metal or metalloid to those atoms.", "The values leave out spin–orbit coupling.", "The remaining notes are on the crystal's structure and ground state.", "Nearly all the compounds of Cm from which the hull is built are copies of like elements' compounds, so a missing competing phase is likelier than usual.", "In our tests on UO₂, CeO₂ and CeF₃, the gap in r²SCAN+U was about 1 to 3 eV too narrow (against the measured gaps in Chen and Kaltsoyannis, J. Phys. Chem. C 126, 11426, 2022; Lukens et al., Chemical Science, 2023; and Itoh et al., Journal of Luminescence, 2009).", "r²SCAN+U can choose the wrong magnetic order, or give one to a crystal that really has none."], "caution": "The crystal's structure or ground state is in some doubt; see the notes after the results.", "values": {"mean_charges_e": {"Ce": 2.25, "Cm": 2.24, "V": 2.28, "O": -1.13}, "mean_basin_volumes_Å3": {"Ce": 17.0, "Cm": 16.6, "V": 7.5, "O": 15.9}}, "structure": {"cell": {"a": 6.487, "b": 10.419, "c": 10.426}, "sites": [["Ce", "2a", 0, 0, 0], ["Ce", "4k", 0.25, 0.25, 0.2513], ["Cm", "2c", 0.5, 0, 0.5], ["V", "2b", 0, 0.5, 0], ["V", "2d", 0, 0, 0.5], ["V", "4k", 0.25, 0.25, 0.7469], ["O", "8l", 0.0829, 0.3407, 0.6575], ["O", "8l", 0.0817, 0.161, 0.837], ["O", "8l", 0.1685, 0.4106, 0.0892], ["O", "8l", 0.1694, 0.089, 0.4109]], "relaxed_in": "r²SCAN+U (U = 1 eV on Ce and 1 eV on V)", "starting_structure": "a guess, made by putting other elements into another crystal's structure, with its cell estimated from like compounds, by learned potentials and a fit to DFT's volumes"}, "ground_state": {"method": "r²SCAN+U", "program": "our DFT code", "energy_above_hull_meV_per_atom": 1, "magnetic_order": "ferromagnetic", "kind_of_order_is_decided_in_this_method": false}, "notes_on_the_results": {"notes": ["The remaining notes are on the crystal's structure and ground state.", "The magnetic order is undecided, since the lowest states are too close to rank with confidence.", "The gap depends on the order: in r²SCAN+U and on the same k-points, another state, with opposed spins and no net moment, has a gap that is 0.08 eV wider."]}, "run_times": {"this_property": ["Our DFT code, r²SCAN+U single point with Bader charges (24 atoms, 120 k-points, spin-polarised): 2.2 min on 16 vCPUs (Intel Xeon)."]}}